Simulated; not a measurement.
{"series": "Core levels after adsorption of AlCl3 on Si(100)", "what_changes": "how the surface is ended", "about": "These values are gathered from the members' own records, and the series may have further members that aren't given here. A pair of members is compared in the methods that have both. The methods disagree on it if two put it in opposite orders, each by more than any stated margin, and it's otherwise too close to tell if one is within that margin. Signs are counted likewise. A percentage is null where the mean size is within the margin. Agreement between methods doesn't show that they're right.", "quantities": [{"quantity": "Al 2p3/2 binding energy from the clean face's vacuum level, in eV", "methods_and_checks": ["Plane-wave PAW DFT in VASP 6.6.1, as the difference of total energies with and without a core hole, corrected on a surface for the hole's periodic images. Each functional takes the same structure, which r²SCAN+rVV10 in our DFT code relaxed, mostly from a learned potential's proposal. Each element's binding energies are tied to one measured line, so the functionals' agreement on their size shows little, and it's their changes between members that test them. The runs have a frozen core, and on our test molecules r²SCAN's 2p shifts of Al, Si, P and S were on average 6 to 7% larger than all-electron PySCF's, by up to 0.6 eV, and some metals' were off by as large a share or more. A small shift whose initial- and final-state parts nearly cancel can be off by a larger one. A member with unlike atoms of an element gives the sort that its note names. Unless the quantity names an element, that atom can be of another element from one member to the next, as the one that binds comes first. Outside metals each face has its own zero, its vacuum level, so a change of binding energy between faces includes that of their potentials, and spectra wouldn't show it as it stands. Members can differ in their site and coverage, and their own records have the known errors."], "members": [{"member": "bare Si(100), with buckled dimers (p(2×2))", "note": "2p3/2 of Al in AlCl3, bonded to 3 Cl, and to Si of the surface; its sort is unchecked against measurements", "r²SCAN": 79.99, "HSE06": 79.96, "PBEsol": 79.72}, {"member": "Si(100)-(2×1), with one Cl on each dimer atom", "note": "2p3/2 of Al in AlCl3, bonded to 3 Cl, and to Cl of the surface; its sort is unchecked against measurements", "r²SCAN": 80.39, "HSE06": 80.4, "PBEsol": 80.1}, {"member": "Si(100)-(2×1), with one F on each dimer atom", "note": "2p3/2 of Al in AlCl3, bonded to 3 Cl, and to F of the surface; its sort is unchecked against measurements", "r²SCAN": 81.4, "HSE06": 81.38, "PBEsol": 81.08}, {"member": "Si(100)-(2×1), with one H on each dimer atom", "note": "2p3/2 of Al in AlCl3, bonded to H and 3 Cl; its sort is unchecked against measurements", "r²SCAN": 79.86, "HSE06": 79.85, "PBEsol": 79.57}, {"member": "Si(100)-(2×1), with one NH₂ and one H on each dimer, and every NH₂ on the same side of the row", "note": "2p3/2 of Al in AlCl3, bonded to 3 Cl, and to N of the surface; its sort is unchecked against measurements", "r²SCAN": 79.17, "HSE06": 79.13, "PBEsol": 78.9}, {"member": "Si(100)-(2×1), with one OH and one H on each dimer, and every OH on the same side of the row", "note": "2p3/2 of Al in AlCl3, bonded to 3 Cl, and to O of the surface; its sort is unchecked against measurements", "r²SCAN": 79.68, "HSE06": 79.64, "PBEsol": 79.4}], "agreement": {"margin": 0.1, "all methods": {"on_each_member's_sign": {"agree": 6, "disagree": 0}, "on_each_pair's_order": {"agree": 15, "disagree": 0}}, "HSE06 against r²SCAN": {"on_each_member's_sign": {"agree": 6, "disagree": 0}, "on_each_pair's_order": {"agree": 15, "disagree": 0}, "mean_difference": -0.0217, "mean_absolute_difference_as_percent_of_the_mean_size": 0.0, "mean_absolute_difference_in_changes_between_members_as_percent_of_their_mean_size": 2.6}, "PBEsol against r²SCAN": {"on_each_member's_sign": {"agree": 6, "disagree": 0}, "on_each_pair's_order": {"agree": 15, "disagree": 0}, "mean_difference": -0.287, "mean_absolute_difference_as_percent_of_the_mean_size": 0.4, "mean_absolute_difference_in_changes_between_members_as_percent_of_their_mean_size": 2.4}}}, {"quantity": "shift from free AlCl3's Al bonded to 3 Cl, in eV", "methods_and_checks": ["Plane-wave PAW DFT in VASP 6.6.1, as the difference of total energies with and without a core hole, corrected on a surface for the hole's periodic images. Each functional takes the same structure, which r²SCAN+rVV10 in our DFT code relaxed, mostly from a learned potential's proposal. Each element's binding energies are tied to one measured line, so the functionals' agreement on their size shows little, and it's their changes between members that test them. The runs have a frozen core, and on our test molecules r²SCAN's 2p shifts of Al, Si, P and S were on average 6 to 7% larger than all-electron PySCF's, by up to 0.6 eV, and some metals' were off by as large a share or more. A small shift whose initial- and final-state parts nearly cancel can be off by a larger one. A member with unlike atoms of an element gives the sort that its note names. Unless the quantity names an element, that atom can be of another element from one member to the next, as the one that binds comes first. Outside metals each face has its own zero, its vacuum level, so a change of binding energy between faces includes that of their potentials, and spectra wouldn't show it as it stands. Members can differ in their site and coverage, and their own records have the known errors."], "members": [{"member": "bare Si(100), with buckled dimers (p(2×2))", "note": "2p3/2 of Al in AlCl3, bonded to 3 Cl, and to Si of the surface; counted from free AlCl3's Al bonded to 3 Cl; its sort is unchecked against measurements", "r²SCAN": -2.65, "HSE06": -2.68, "PBEsol": -2.69}, {"member": "Si(100)-(2×1), with one Cl on each dimer atom", "note": "2p3/2 of Al in AlCl3, bonded to 3 Cl, and to Cl of the surface; counted from free AlCl3's Al bonded to 3 Cl; its sort is unchecked against measurements", "r²SCAN": -2.24, "HSE06": -2.24, "PBEsol": -2.31}, {"member": "Si(100)-(2×1), with one F on each dimer atom", "note": "2p3/2 of Al in AlCl3, bonded to 3 Cl, and to F of the surface; counted from free AlCl3's Al bonded to 3 Cl; its sort is unchecked against measurements", "r²SCAN": -1.24, "HSE06": -1.26, "PBEsol": -1.33}, {"member": "Si(100)-(2×1), with one H on each dimer atom", "note": "2p3/2 of Al in AlCl3, bonded to H and 3 Cl; counted from free AlCl3's Al bonded to 3 Cl; its sort is unchecked against measurements", "r²SCAN": -2.78, "HSE06": -2.79, "PBEsol": -2.84}, {"member": "Si(100)-(2×1), with one NH₂ and one H on each dimer, and every NH₂ on the same side of the row", "note": "2p3/2 of Al in AlCl3, bonded to 3 Cl, and to N of the surface; counted from free AlCl3's Al bonded to 3 Cl; its sort is unchecked against measurements", "r²SCAN": -3.47, "HSE06": -3.51, "PBEsol": -3.5}, {"member": "Si(100)-(2×1), with one OH and one H on each dimer, and every OH on the same side of the row", "note": "2p3/2 of Al in AlCl3, bonded to 3 Cl, and to O of the surface; counted from free AlCl3's Al bonded to 3 Cl; its sort is unchecked against measurements", "r²SCAN": -2.96, "HSE06": -3.0, "PBEsol": -3.01}], "agreement": {"margin": 0.1, "all methods": {"on_each_member's_sign": {"agree": 6, "disagree": 0}, "on_each_pair's_order": {"agree": 15, "disagree": 0}}, "HSE06 against r²SCAN": {"on_each_member's_sign": {"agree": 6, "disagree": 0}, "on_each_pair's_order": {"agree": 15, "disagree": 0}, "mean_difference": -0.0233, "mean_absolute_difference_as_percent_of_the_mean_size": 0.9, "mean_absolute_difference_in_changes_between_members_as_percent_of_their_mean_size": 2.2}, "PBEsol against r²SCAN": {"on_each_member's_sign": {"agree": 6, "disagree": 0}, "on_each_pair's_order": {"agree": 15, "disagree": 0}, "mean_difference": -0.0567, "mean_absolute_difference_as_percent_of_the_mean_size": 2.2, "mean_absolute_difference_in_changes_between_members_as_percent_of_their_mean_size": 3.0}}}, {"quantity": "Cl 2p3/2 binding energy from the clean face's vacuum level, in eV", "methods_and_checks": ["Plane-wave PAW DFT in VASP 6.6.1, as the difference of total energies with and without a core hole, corrected on a surface for the hole's periodic images. Each functional takes the same structure, which r²SCAN+rVV10 in our DFT code relaxed, mostly from a learned potential's proposal. Each element's binding energies are tied to one measured line, so the functionals' agreement on their size shows little, and it's their changes between members that test them. The runs have a frozen core, and on our test molecules r²SCAN's 2p shifts of Al, Si, P and S were on average 6 to 7% larger than all-electron PySCF's, by up to 0.6 eV, and some metals' were off by as large a share or more. A small shift whose initial- and final-state parts nearly cancel can be off by a larger one. A member with unlike atoms of an element gives the sort that its note names. Unless the quantity names an element, that atom can be of another element from one member to the next, as the one that binds comes first. Outside metals each face has its own zero, its vacuum level, so a change of binding energy between faces includes that of their potentials, and spectra wouldn't show it as it stands. Members can differ in their site and coverage, and their own records have the known errors."], "members": [{"member": "bare Si(100), with buckled dimers (p(2×2))", "note": "2p3/2 of Cl in AlCl3, bonded to Al, and to Si of the surface; its sort is unchecked against measurements", "r²SCAN": 204.88, "HSE06": 204.82, "PBEsol": 204.76}, {"member": "Si(100)-(2×1), with one Cl on each dimer atom", "note": "2p3/2 of Cl in AlCl3, bonded to Al; its sort is unchecked against measurements", "r²SCAN": 204.15, "HSE06": 204.15, "PBEsol": 204.14}, {"member": "Si(100)-(2×1), with one F on each dimer atom", "note": "2p3/2 of Cl in AlCl3, bonded to Al; the mean of 1 at 205.16 and 2 at 204.95 in r²SCAN; its sort is unchecked against measurements", "r²SCAN": 205.02, "HSE06": 205.03, "PBEsol": 204.99}, {"member": "Si(100)-(2×1), with one H on each dimer atom", "note": "2p3/2 of Cl in AlCl3, bonded to Al; its sort is unchecked against measurements", "r²SCAN": 203.92, "HSE06": 203.89, "PBEsol": 203.89}, {"member": "Si(100)-(2×1), with one NH₂ and one H on each dimer, and every NH₂ on the same side of the row", "note": "2p3/2 of Cl in AlCl3, bonded to Al; its sort is unchecked against measurements", "r²SCAN": 203.38, "HSE06": 203.36, "PBEsol": 203.37}, {"member": "Si(100)-(2×1), with one OH and one H on each dimer, and every OH on the same side of the row", "note": "2p3/2 of Cl in AlCl3, bonded to Al; its sort is unchecked against measurements", "r²SCAN": 203.49, "HSE06": 203.48, "PBEsol": 203.47}], "agreement": {"margin": 0.1, "all methods": {"on_each_member's_sign": {"agree": 6, "disagree": 0}, "on_each_pair's_order": {"agree": 14, "disagree": 0, "too_close_to_tell": 1}}, "HSE06 against r²SCAN": {"on_each_member's_sign": {"agree": 6, "disagree": 0}, "on_each_pair's_order": {"agree": 15, "disagree": 0}, "mean_difference": -0.0183, "mean_absolute_difference_as_percent_of_the_mean_size": 0.0, "mean_absolute_difference_in_changes_between_members_as_percent_of_their_mean_size": 3.6}, "PBEsol against r²SCAN": {"on_each_member's_sign": {"agree": 6, "disagree": 0}, "on_each_pair's_order": {"agree": 14, "disagree": 0, "too_close_to_tell": 1}, "mean_difference": -0.0367, "mean_absolute_difference_as_percent_of_the_mean_size": 0.0, "mean_absolute_difference_in_changes_between_members_as_percent_of_their_mean_size": 4.9}}}, {"quantity": "shift from free AlCl3's Cl bonded to Al, in eV", "methods_and_checks": ["Plane-wave PAW DFT in VASP 6.6.1, as the difference of total energies with and without a core hole, corrected on a surface for the hole's periodic images. Each functional takes the same structure, which r²SCAN+rVV10 in our DFT code relaxed, mostly from a learned potential's proposal. Each element's binding energies are tied to one measured line, so the functionals' agreement on their size shows little, and it's their changes between members that test them. The runs have a frozen core, and on our test molecules r²SCAN's 2p shifts of Al, Si, P and S were on average 6 to 7% larger than all-electron PySCF's, by up to 0.6 eV, and some metals' were off by as large a share or more. A small shift whose initial- and final-state parts nearly cancel can be off by a larger one. A member with unlike atoms of an element gives the sort that its note names. Unless the quantity names an element, that atom can be of another element from one member to the next, as the one that binds comes first. Outside metals each face has its own zero, its vacuum level, so a change of binding energy between faces includes that of their potentials, and spectra wouldn't show it as it stands. Members can differ in their site and coverage, and their own records have the known errors."], "members": [{"member": "bare Si(100), with buckled dimers (p(2×2))", "note": "2p3/2 of Cl in AlCl3, bonded to Al, and to Si of the surface; counted from free AlCl3's Cl bonded to Al; its sort is unchecked against measurements", "r²SCAN": -1.55, "HSE06": -1.61, "PBEsol": -1.68}, {"member": "Si(100)-(2×1), with one Cl on each dimer atom", "note": "2p3/2 of Cl in AlCl3, bonded to Al; counted from free AlCl3's Cl bonded to Al; its sort is unchecked against measurements", "r²SCAN": -2.28, "HSE06": -2.28, "PBEsol": -2.3}, {"member": "Si(100)-(2×1), with one F on each dimer atom", "note": "2p3/2 of Cl in AlCl3, bonded to Al; the mean of 1 at -1.27 and 2 at -1.48 in r²SCAN; counted from free AlCl3's Cl bonded to Al; its sort is unchecked against measurements", "r²SCAN": -1.41, "HSE06": -1.4, "PBEsol": -1.46}, {"member": "Si(100)-(2×1), with one H on each dimer atom", "note": "2p3/2 of Cl in AlCl3, bonded to Al; counted from free AlCl3's Cl bonded to Al; its sort is unchecked against measurements", "r²SCAN": -2.51, "HSE06": -2.54, "PBEsol": -2.55}, {"member": "Si(100)-(2×1), with one NH₂ and one H on each dimer, and every NH₂ on the same side of the row", "note": "2p3/2 of Cl in AlCl3, bonded to Al; counted from free AlCl3's Cl bonded to Al; its sort is unchecked against measurements", "r²SCAN": -3.05, "HSE06": -3.07, "PBEsol": -3.07}, {"member": "Si(100)-(2×1), with one OH and one H on each dimer, and every OH on the same side of the row", "note": "2p3/2 of Cl in AlCl3, bonded to Al; counted from free AlCl3's Cl bonded to Al; its sort is unchecked against measurements", "r²SCAN": -2.94, "HSE06": -2.95, "PBEsol": -2.97}], "agreement": {"margin": 0.1, "all methods": {"on_each_member's_sign": {"agree": 6, "disagree": 0}, "on_each_pair's_order": {"agree": 14, "disagree": 0, "too_close_to_tell": 1}}, "HSE06 against r²SCAN": {"on_each_member's_sign": {"agree": 6, "disagree": 0}, "on_each_pair's_order": {"agree": 15, "disagree": 0}, "mean_difference": -0.0183, "mean_absolute_difference_as_percent_of_the_mean_size": 0.9, "mean_absolute_difference_in_changes_between_members_as_percent_of_their_mean_size": 3.6}, "PBEsol against r²SCAN": {"on_each_member's_sign": {"agree": 6, "disagree": 0}, "on_each_pair's_order": {"agree": 14, "disagree": 0, "too_close_to_tell": 1}, "mean_difference": -0.0483, "mean_absolute_difference_as_percent_of_the_mean_size": 2.1, "mean_absolute_difference_in_changes_between_members_as_percent_of_their_mean_size": 5.2}}}]}